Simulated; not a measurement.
{"formula": "NaGa4", "space_group": "I4/mmm", "property": "optical response and colour of a metal", "method": {"name": "r²SCAN", "program": "dft", "known_error": "In our tests on 21 metals, its reflectance near 633 nm missed the measured one by 4 percentage points in the median, but by 19 to 28 in copper, TiN and AuAl₂, and in an earlier test by 38 in VN."}, "notes": ["The spectrum is that of independent particles, without local fields or spin–orbit coupling. The free electrons' damping isn't calculated, but taken as 0.1 eV. The transitions between bands are smeared by 0.1 eV, and their lifetimes, which would smooth peaks and dips, are left out.", "A reflectance is a flat surface's at normal incidence, and the colour is that of its mirror reflection in daylight. They and ε are means over polarisations. The film is free-standing and has that mean ε, and the sunlight is AM1.5G. The sphere is far smaller than the wavelength, and a value for a range is a mean over photon energy.", "The lowest plasmon is taken as the first energy at which ε₁ rises through zero with an ε₂ under 2, or under 5 if that zero is sharp. The strongest peak of energy loss can lie far higher. Over 8 eV ε₁ often grazes zero, so the plasmon can be many eV wide, and another zero could have counted. Its energy hasn't been tested against measurement."], "values": {"unscreened_plasma_energy_of_free_electrons_eV": 5.62, "least_unscreened_plasma_energy_over_polarisations_eV": 2.89, "polarisation_of_plasmon_and_onset": "across c", "lowest_plasmon_eV": 13.31, "interband_onset_eV": null, "reflectance_percent": {"450 nm": 63, "550 nm": 60, "633 nm": 61, "650 nm": 61}, "permittivity_at_633_nm": {"ε1": 1.6, "ε2": 21}, "interband_ε2": {"0.5 eV": 56, "0.75 eV": 23, "1 eV": 11, "1.25 eV": 8.0, "1.5 eV": 11, "2 eV": 20, "3 eV": 26, "5 eV": 5.9}, "colour_CIELAB": {"L*": 82, "a*": 0, "b*": -2, "C*": 2}, "sunlight_absorbed_by_an_opaque_piece_percent": 38, "daylight_through_a_10_nm_film_percent": 18, "width_of_hyperbolic_range_eV": 0.08, "absorption_of_a_small_sphere_in_water_um2_per_um3": {"400 to 700 nm": 9.7, "700 to 1350 nm": 4.9}, "mean_interband_ε2_from_800_to_2500_nm": 18}, "structure": {"cell": {"a": 4.193, "c": 11.146}, "sites": [["Na", "2a", 0, 0, 0], ["Ga", "4d", 0, 0.5, 0.25], ["Ga", "4e", 0, 0, 0.3892]], "relaxed_in": "r²SCAN", "starting_structure": "a measured one from the Crystallography Open Database"}, "ground_state": {"method": "r²SCAN", "program": "dft", "energy_above_hull_meV_per_atom": 0, "magnetic_order": "none"}, "notes_on_the_results": {"notes": ["The free electrons' plasma energy is 5.62 eV (6.6 across c and 2.9 along c). The plasmon is given for light polarised across c, where the crystal conducts best. That polarisation's ε₁ first rises through zero at 1.39 eV, but with an ε₂ of 8.1 that is too damped to count as a plasmon. The lowest zero that is sharp, or has little loss, is the plasmon at 13.31 eV.", "Up to 8 eV, the mean ε₂ of the transitions between bands has local peaks of 32 at 1.8 eV and 30 at 2.6 eV. For light polarised across c, the ε₂ of the transitions between bands is already over 1 at 0.3 eV, the lowest energy that is looked at, so no onset is given. A clear window, in which it stays under 1 just above the plasmon, is looked for only where the plasmon lies under 5 eV.", "At 633 nm, by axis, ε is −11 + 25i across c and 27 + 13i along c. Depending on the polarisation, it reflects 67% across c and 49% along c, a contrast of 18 points.", "Between 0.5 and 5 eV, a small sphere of it in water absorbs with its most prominent peak at 1.35 eV, where its cross-section for each volume is 13 μm² per μm³ and ε is −3.5 + 7.9i for the polarisation that absorbs most. By 5 eV that cross-section has risen further, to 63. The sphere's plasmon needs ε₁ near −3.5 and a small ε₂.", "From 1.21 eV to 1.29 eV the crystal is hyperbolic: ε₁ is negative for one polarisation and positive for another, and in both larger in size than ε₂. The loss matters least at 1.28 eV, where ε is −9.8 + 8.1i across c and 13 + 12i along c. Its lower end is set by the positive ε₁, and just beyond it ε is 13 + 13i along c. Its upper end is set by the negative ε₁, and just beyond it ε is −8.0 + 8.0i across c."]}, "run_times": {"this_property": ["r²SCAN single point with independent-particle optics (5 atoms, 800 k-points, 29 empty bands): 3.8 min on 4 vCPUs (AMD EPYC)."]}}